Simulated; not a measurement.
{"formula": "Gd3ONSe2", "space_group": "C2/m", "property": "electronic permittivity and Born charges", "method": {"name": "HSE06 perturbation theory, with the ions held, on the structure from r²SCAN, in its magnetic order", "program": "dft", "known_error": "In our tests of HSE06 on 15 magnetic insulators, beside four in which it gave no value or didn't finish, the electronic permittivity was typically 6% from the measured one, and no crystal's mean error was much over 10%, except in two compounds of Eu, whose values were 20 and 51% too high."}, "notes": ["The indices and the reflectance, at normal incidence, hold well below the gap and above the vibrations, and the polarisability is by Clausius and Mossotti's relation. A single permittivity is a mean over directions, and the single index and the reflectance follow from the mean electronic permittivity. The principal indices are listed lowest first, and the birefringence is their spread.", "Tensors have x along a and y in the plane of a and b, and a Born tensor is that of the atom at its site's listed position, with a row for each direction of the field. An element's sites are numbered in the structure's order.", "The structure's stability wasn't tested in HSE06.", "The remaining notes are on the crystal's structure and ground state.", "The gap in r²SCAN is typically 20 to 30% too narrow, by our tests.", "r²SCAN can choose the wrong magnetic order, or give one to a crystal that really has none."], "caution": "Some of these results are doubtful; see the notes after them.", "values": {"electronic_permittivity": 5.92, "refractive_index": 2.43, "principal_refractive_indices": [2.386, 2.445, 2.467], "birefringence": 0.081, "reflectance_below_the_gap": 0.174, "electronic_polarisability_Å3_per_formula_unit": 22.2, "electronic_permittivity_tensor": [[5.86, 0, 0.14], [0, 6.09, 0], [0.14, 0, 5.81]], "born_charges_e": [{"site": "Gd1", "mean": 4.03, "tensor": [[4.97, 0, 0.76], [0, 4.13, 0], [0.66, 0, 3.01]]}, {"site": "Gd2", "mean": 3.56, "tensor": [[3.15, 0, -0.42], [0, 3.63, 0], [-0.4, 0, 3.89]]}, {"site": "Gd3", "mean": 3.8, "tensor": [[3.74, 0, 0.05], [0, 3.79, 0], [0.1, 0, 3.87]]}, {"site": "O", "mean": -2.91, "tensor": [[-3.09, 0, 0.06], [0, -2.98, 0], [0.1, 0, -2.68]]}, {"site": "N", "mean": -3.66, "tensor": [[-4.46, 0, 0.25], [0, -3.32, 0], [0.34, 0, -3.2]]}, {"site": "Se1", "mean": -2.33, "tensor": [[-2.4, 0, -0.27], [0, -2.36, 0], [-0.47, 0, -2.24]]}, {"site": "Se2", "mean": -2.48, "tensor": [[-1.91, 0, -0.43], [0, -2.89, 0], [-0.33, 0, -2.65]]}]}, "structure": {"cell": {"a": 15.625, "b": 3.953, "c": 9.8, "beta": 97.49}, "sites": [["Gd", "4i", 0.0448, 0, 0.2611], ["Gd", "4i", 0.1963, 0, 0.6745], ["Gd", "4i", 0.3912, 0, 0.054], ["O", "4i", 0.4647, 0, 0.8608], ["N", "4i", 0.0972, 0, 0.8115], ["Se", "4i", 0.2124, 0, 0.1504], ["Se", "4i", 0.3714, 0, 0.5267]], "relaxed_in": "r²SCAN", "starting_structure": "a calculated one from the Materials Project"}, "ground_state": {"method": "r²SCAN", "program": "dft", "energy_above_hull_meV_per_atom": 1, "magnetic_order": "antiferromagnetic", "kind_of_order_is_decided_in_this_method": false}, "notes_on_the_results": {"notes": ["Those differ slightly, which adds to the error of any difference between the runs, and can by itself fail a check.", "The field's k-mesh was a little too coarse. So HSE06's response is corrected by half of the change that PBEsol shows from that mesh to a converged one, since HSE06's electronic permittivity changed by about that share in our tests. Uncorrected, the mean electronic permittivity is 5.83.", "The remaining notes are on the crystal's structure and ground state.", "The magnetic order is undecided, since the lowest states are too close to rank with confidence."]}, "run_times": {"this_property": ["HSE06 single point (28 atoms, 12 k-points, spin-polarised): 72 s on 16 vCPUs (AMD EPYC).", "HSE06 DFPT permittivity and Born charges with their ground state (28 atoms, 12 k-points, spin-polarised): 76 min on 32 vCPUs (AMD EPYC).", "PBEsol single point (28 atoms, 24 k-points, spin-polarised): 30 s on 4 vCPUs (AMD EPYC).", "PBEsol single point (28 atoms, 80 k-points, spin-polarised): 25 s on 16 vCPUs (AMD EPYC).", "PBEsol single point with band energies, 2 runs (28 atoms, 80 k-points, spin-polarised): 29 s (bands at 5 k-points) and 56 s (bands at 62 k-points) on 16 vCPUs (AMD EPYC).", "PBEsol DFPT permittivity and Born charges with their ground state (28 atoms, 12 k-points, spin-polarised): 9.8 min on 16 vCPUs (AMD EPYC).", "PBEsol DFPT permittivity and Born charges with their ground state (28 atoms, 40 k-points, further k-points of its own for the field's response, spin-polarised): 5.2 min on 16 vCPUs (AMD EPYC).", "Together these used 45 vCPU-hours."]}}